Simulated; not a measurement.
{"formula": "LiSrBO3", "space_group": "P2_1/c", "property": "surface energy and band edges", "of": {"face": "(1 0 -1)", "termination": "LiO, with O at 0.33 Å beneath it as cut"}, "method": {"name": "r²SCAN on a slab, with HSE06 for the band edges that are marked so", "program": "dft", "known_error": "In our tests on ten faces, ionisation energies were on average 0.4 eV off in HSE06 and 0.8 in r²SCAN, and up to 1.1 and 1.7 too low (MgO), and seven faces' affinities 0.3 and 0.4 eV off on average, and up to 0.9 and 1.2; the surface energy is untested."}, "notes": ["The band edges are the crystal's own, and leave out the face's states in the gap.", "The cut breaks 8.7 Sr–O (2.54 to 2.71 Å) and 4.3 Li–O (1.95 Å) bonds per nm², for the two new faces together.", "The slab is bare and stoichiometric. A learned potential (PET-OMat) chose its cut and starting positions, from which r²SCAN relaxed it, with its middle held. A reconstruction may have been missed.", "The remaining notes are on the crystal's structure and ground state.", "The gap in r²SCAN is typically 20 to 30% too narrow, by our tests."], "caution": "Some of these results are doubtful; see the notes after them.", "values": {"surface_energy_J_per_m2": 0.5, "ionisation_energy_eV": 5.19, "electron_affinity_eV": 0.03, "ionisation_energy_hse06_eV": 6.0, "electron_affinity_hse06_eV": -0.23, "gap_at_face_eV": 4.29, "filled_surface_states_above_valence_top_eV": 0.18, "empty_surface_states_below_conduction_bottom_eV": 0.69, "tensile_surface_stress_averaged_over_directions_N_per_m": 0.2, "outer_atoms_move_out_from_slab_middle_A": {"O": -0.12, "Li": -0.21}}, "structure": {"cell": {"a": 6.478, "b": 6.699, "c": 7.682, "beta": 122.64}, "sites": [["Li", "4e", 0.0915, 0.0918, 0.1937], ["Sr", "4e", 0.3347, 0.6238, 0.135], ["B", "4e", 0.2359, 0.135, 0.9256], ["O", "4e", 0.0582, 0.1123, 0.7168], ["O", "4e", 0.2574, 0.5098, 0.5621], ["O", "4e", 0.3851, 0.1997, 0.4924]], "relaxed_in": "r²SCAN", "starting_structure": "a measured one from the Crystallography Open Database", "slab": {"atoms": 72, "thickness_A": 18.3, "surface_cell": {"a": 6.7, "b": 6.88, "gamma": 90.0}}}, "ground_state": {"method": "r²SCAN", "program": "dft", "energy_above_hull_meV_per_atom": 0, "magnetic_order": "none"}, "notes_on_the_results": {"notes": ["The lowest of the face's empty states lies only 0.72 eV under the vacuum level, and so may reach well outside the face."]}, "run_times": {"this_property": ["The learned potential PET-OMat, first guess at the structure, which DFT may not use (24 atoms): 19 s on 4 vCPUs (AMD EPYC).", "The learned potential PET-OMat, screening and relaxations of candidate slabs, 3 runs (at most 128 atoms): from 2.5 min (1 face) to 17 min (15 faces) on 16 vCPUs (AMD EPYC), summing to 22 min.", "r²SCAN relaxation in a fixed cell, 6 runs (9 k-points, cell with vacuum): from 24 s to 55 s (both of those: 72 atoms, 5 steps) on 16 vCPUs (Intel Xeon), summing to 3.9 min.", "r²SCAN single point, 6 runs (cell with vacuum): from 17 s (48 atoms, 9 k-points) to 36 s (72 atoms, 9 k-points) on 16 vCPUs (Intel Xeon), summing to 2.4 min.", "r²SCAN single point, 6 runs: from 14 s (24 atoms, 36 k-points) to 34 s (48 atoms, 4 k-points, cell with vacuum) on 4 vCPUs (Intel Xeon), summing to 2.4 min.", "r²SCAN single point with band energies, 3 runs (72 atoms, cell with vacuum): from 45 s (9 k-points, bands at 16 k-points) to 69 s (9 k-points, bands at 20 k-points) on 16 vCPUs (Intel Xeon), summing to 2.9 min.", "r²SCAN single point with band energies, 2 runs (24 atoms, bands at 1 k-point): 11 s (3×3×3 k-mesh) and 12 s (24 k-points) on 4 vCPUs (Intel Xeon).", "HSE06 single point with band energies (24 atoms, 3×3×3 k-mesh, bands at 2 k-points): 20 s on 16 vCPUs (Intel Xeon).", "HSE06 single point, 3 runs (48 atoms, 4 k-points, cell with vacuum): 30 to 51 s each on 16 vCPUs, summing to 2.1 min.", "Together these used 9.2 vCPU-hours.", "These runs were for 3 cuts of its faces together."]}}